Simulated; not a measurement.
{"material": "amorphous Ge₂₅Sb₂₀Te₅₅", "nominal_atomic_percent": {"Ge": 25.0, "Sb": 20.0, "Te": 55.0}, "how_its_cells_were_made": "A learned potential (a NEP) cooled 6 melts of about 100 atoms (starting temperature 1200 K) at 0.7 to 6.3 K/ps, under 0.3 GPa, and another, PET-MAD, annealed them. VASP, in r²SCAN+rVV10 without spin, then relaxed each glass's atoms and volume at 0 K. The melts were cooled under a load, which was chosen to bring six trial glasses near their measured densities. So fast a quench leaves more disorder than a real glass has, and the composition may really crystallise or unmix.", "cell": "Number 3 of 6. One cell's values scatter about the glass's.", "atoms_in_the_cell": {"Ge": 25, "Sb": 20, "Te": 55}, "structure": {"method": "A learned potential's quench, last relaxed in r²SCAN+rVV10 by our DFT code.", "cubic_cell_side_angstrom": 14.933, "positions_angstrom": {"Ge": [[7.64, 4.03, 9.7], [0.41, 4.49, 5.98], [14.2, 4.3, 12.53], [10.88, 4.41, 6.28], [2.38, 12.26, 8.45], [0.71, 1.96, 5.77], [3.9, 7.52, 11.45], [4.13, 4.0, 8.37], [14.66, 9.5, 10.92], [10.53, 11.6, 11.61], [14.4, 9.27, 8.41], [11.88, 3.02, 0.34], [0.16, 4.64, 10.15], [0.23, 12.15, 5.42], [1.41, 0.97, 11.59], [11.75, 3.99, 8.67], [4.47, 3.73, 13.21], [0.35, 13.39, 9.47], [13.2, 6.34, 0.51], [12.04, 7.94, 7.62], [2.04, 9.55, 1.82], [3.23, 6.48, 5.79], [7.32, 6.07, 13.12], [5.52, 3.3, 4.25], [8.54, 8.06, 5.97]], "Sb": [[10.5, 14.24, 5.41], [9.18, 0.01, 9.4], [6.06, 11.26, 4.66], [3.48, 11.9, 14.44], [14.76, 8.28, 2.61], [6.55, 13.73, 6.15], [4.25, 0.87, 4.35], [10.69, 14.27, 1.44], [10.96, 7.41, 3.55], [3.33, 9.19, 5.44], [8.17, 14.24, 3.67], [7.46, 12.87, 14.14], [7.17, 9.42, 10.51], [14.05, 14.04, 3.31], [3.36, 2.49, 0.56], [10.78, 7.58, 11.35], [7.31, 3.14, 1.07], [14.36, 1.75, 0.27], [4.33, 0.57, 9.99], [13.26, 10.4, 1.32]], "Te": [[10.66, 9.59, 5.63], [8.09, 2.81, 3.8], [10.95, 8.75, 1.07], [5.95, 0.55, 12.3], [12.15, 11.9, 3.48], [13.15, 5.95, 5.73], [9.82, 1.51, 14.68], [5.55, 5.14, 6.18], [13.74, 1.66, 12.43], [5.47, 6.5, 9.68], [8.15, 7.06, 3.58], [2.92, 1.74, 7.09], [6.35, 1.94, 8.4], [7.0, 3.2, 12.3], [11.54, 13.81, 10.43], [2.04, 0.27, 14.11], [12.88, 6.21, 9.72], [9.38, 6.28, 7.75], [8.48, 11.38, 3.32], [0.44, 9.17, 5.22], [12.82, 8.92, 12.79], [2.66, 3.46, 11.3], [2.18, 9.43, 14.19], [1.79, 5.76, 7.9], [13.31, 13.95, 0.31], [2.79, 12.73, 5.92], [1.88, 5.29, 3.92], [11.77, 5.02, 13.44], [4.65, 6.41, 13.81], [5.93, 10.85, 0.43], [4.13, 8.36, 2.75], [1.25, 7.28, 11.55], [4.83, 12.78, 9.35], [0.58, 11.86, 11.69], [12.09, 4.63, 2.41], [5.17, 0.54, 1.56], [10.1, 3.05, 10.53], [9.99, 1.48, 7.11], [2.19, 9.55, 8.47], [10.47, 9.66, 9.41], [0.57, 4.69, 14.78], [14.12, 14.88, 6.36], [1.68, 1.48, 3.28], [2.15, 12.16, 2.08], [13.82, 2.45, 8.98], [7.81, 12.18, 11.25], [13.77, 11.79, 7.84], [4.52, 10.06, 11.45], [8.65, 5.65, 0.46], [10.05, 12.01, 14.52], [5.03, 4.69, 2.12], [6.43, 9.38, 6.84], [11.93, 1.16, 3.54], [8.29, 8.6, 13.02], [8.73, 12.66, 7.61]]}}, "density": {"method": "The volume that VASP's r²SCAN+rVV10 gave after the learned potential's quench.", "known_error": "It was about 4% under the measured density in 32 chalcogenide glasses and films.", "g_per_cm3": 5.62}, "thermal_conductivity": {"method": "Calculated by the harmonic theory of Allen and Feldman, in r²SCAN+rVV10 without spin, by our plane-wave PAW DFT code. That relaxed the cell's atoms again at its volume, to 0.003 eV/Å, and found its force constants by perturbation theory, at 300 eV and Γ. They were interpolated to 4×4×4 wavevectors. The long-ranged forces of the Born charges are left out in this cell, where the filled and empty levels at that k-point, which may be a defect's, lie within 0.5 eV, and the levels there are smeared by 0.05 eV. A mode's diffusivity sums its couplings to the others by the heat flux, and we gave that sum's delta function a Gaussian's standard deviation of 0.29 meV, which is four spacings of the lower half of the modes. The modes have Bose–Einstein statistics, and the structure is frozen at every temperature. Anharmonicity, the long free paths of sound waves, any electrons' heat and a film's interfaces are left out.", "known_error": "It usually reads low, and it failed its check on changes. For about 35 chalcogenide glasses and films at room temperature, it gave a median of about 0.75 of the measured value, and 0.6 to 1.15 for eight in ten. Most bulk selenides read about 0.7, as did Ge₂Sb₂Te₅, the best-measured film, while one laboratory's films and two Te-rich glasses mostly read high. It followed the changes among bulk Ge–Ga–Se glasses, but among like tellurides it did worse than assuming none. Other temperatures are unchecked, and many such glasses soften or crystallise below 600 K.", "at_300_k_w_per_m_k": 0.139, "along_x_y_and_z_at_300_k_w_per_m_k": [0.139, 0.138, 0.139], "by_temperature_w_per_m_k": {"100 K": 0.13, "150 K": 0.135, "200 K": 0.137, "250 K": 0.138, "300 K": 0.139, "400 K": 0.139, "500 K": 0.139, "600 K": 0.14}}, "notes_on_the_results": {"remarks": ["4 of the 6 melts showed Bragg peaks at first, and ended amorphous only when cooled again, faster."]}, "run_times": ["r²SCAN+rVV10 relaxation, perturbation theory and Allen–Feldman sums in our DFT code (100 atoms): 2,645 s on 16 vCPUs (AMD EPYC)."]}